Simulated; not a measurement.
{"material": "amorphous Al₀.₉Y₀.₁O₁.₅ on SiGe", "family": "amorphous insulators on silicon, germanium and other cubic channels", "design": {"channel": "SiGe", "host": "Al", "guest": "Y", "share": 0.1, "nitrogen": 0}, "what": "one cell of amorphous Al₀.₉Y₀.₁O₁.₅", "formula": "Al43Y5O72", "method": "Quenched from the melt with the learned potential PET-MAD, which also gave the vibrations, and relaxed with its cell in r²SCAN (our DFT code). The gap with vibrations is from one snapshot, so its difference from the gap at rest is noisy. A gap is at Γ. It passes over one filled level for every 20 anions, and up to as many empty ones that are spread over fewer than ten atoms. Our DFT code is version 0.2.0, and VASP is version 6.6.1, in our patched build r10. PET-MAD gives forces in two ways, as the gradient of its energy and by a quicker direct prediction, which needn't agree with it. This cell was quenched with the gradient, and the glasses in the method's own check against measurements with the direct forces. The optical permittivity is from r²SCAN in VASP.", "check_against_measurements": {"summary": "This method failed its check, against internal photoemission from one group on 12 channels and photoemission from seven groups on silicon. Between channels, a change in the insulator's conduction edge over the channel's valence edge was 0.68 eV off (root mean square), where 0.5 was allowed and predicting no change gives 0.70. A change of insulator was 0.69 eV off for electrons, against 0.64, and 0.87 for holes, against 0.92. Without silica, both were about twice as far off as predicting no change. Against internal photoemission, the conduction edges of insulators other than silica lay 0.5 eV too low on silicon, on average, and 0.5 eV too high on germanium. Barriers for holes were 0.7 eV too high on average, and Al₂O₃'s and HfO₂'s on silicon 0.9 to 2.3 eV too high. Nine of the alloy channels weren't compared, SiGe among them. The channel's gap, which the barrier for electrons subtracts, is unchecked, as are the density, the permittivity and the bonds.", "properties": {}}, "caveats": ["By our own rule, a cell is partly crystallised if its cations' strongest Bragg peak is over half a perfect crystal's. Glassy ones have 0.15 to 0.4 of it, and some lie between.", "The hybrid's gaps of these glasses can miss those of real films by about 2 eV either way. Silica's is 9.9 eV against a measured 8.9 (Afanas'ev and Stesmans, 2000)."], "quench_ps": 13.8, "partly_crystallised": false, "density_g_cm3": 3.188, "optical_permittivity_zz": 2.768, "gap_ev": {"r2scan": 4.388, "hse06": 5.462, "dielectric_dependent_pbe0": 7.309, "dielectric_dependent_pbe0_with_vibrations": 7.021}, "cations": {"Al": {"anions_around": 4.395, "median_bond_angstrom": 1.789}, "Y": {"anions_around": 6.4, "median_bond_angstrom": 2.32}}, "largest_force_left_ev_angstrom": 0.017, "structure_from_learned_potential": {"lattice_angstrom": [[11.296, 0.0, 0.0], [0.0, 11.296, 0.0], [0.0, 0.0, 11.296]], "sites_fractional": [["O", 0.0265, 0.906, 0.6664], ["O", 0.2467, 0.3386, 0.2322], ["O", 0.931, 0.5303, 0.1046], ["O", 0.3837, 0.0137, 0.0061], ["O", 0.8586, 0.4613, 0.4207], ["O", 0.8592, 0.7575, 0.7351], ["O", 0.9089, 0.0803, 0.3822], ["Al", 0.3463, 0.9679, 0.1517], ["Y", 0.8924, 0.0427, 0.5812], ["O", 0.8829, 0.231, 0.6502], ["O", 0.3234, 0.9445, 0.3126], ["O", 0.4996, 0.8049, 0.9031], ["O", 0.493, 0.4679, 0.6286], ["O", 0.9988, 0.8708, 0.2815], ["Al", 0.2636, 0.6463, 0.3807], ["O", 0.4206, 0.2418, 0.7906], ["Al", 0.4114, 0.0441, 0.3977], ["Al", 0.247, 0.7397, 0.7565], ["Y", 0.0525, 0.5006, 0.8034], ["Y", 0.1332, 0.4999, 0.1322], ["O", 0.2616, 0.1546, 0.6626], ["Al", 0.6004, 0.53, 0.9193], ["Al", 0.7766, 0.3417, 0.6738], ["Al", 0.7449, 0.784, 0.2221], ["Al", 0.8873, 0.1, 0.9784], ["Y", 0.573, 0.2064, 0.2026], ["Al", 0.6282, 0.2002, 0.4842], ["O", 0.2585, 0.2226, 0.9251], ["O", 0.7095, 0.2481, 0.3529], ["Al", 0.4168, 0.1099, 0.6674], ["Al", 0.4067, 0.8349, 0.5412], ["Al", 0.1164, 0.8349, 0.5474], ["O", 0.2512, 0.8358, 0.8859], ["O", 0.3047, 0.5638, 0.2527], ["Al", 0.8698, 0.3926, 0.0508], ["Y", 0.6384, 0.5173, 0.1876], ["Al", 0.9481, 0.6675, 0.0275], ["O", 0.8487, 0.7644, 0.0999], ["O", 0.7037, 0.0751, 0.5317], ["O", 0.1645, 0.7662, 0.3656], ["Al", 0.2154, 0.0901, 0.5286], ["O", 0.0623, 0.5652, 0.3275], ["Al", 0.1582, 0.9194, 0.2996], ["O", 0.7835, 0.3741, 0.1847], ["O", 0.7943, 0.8817, 0.5265], ["Al", 0.5637, 0.4424, 0.4908], ["O", 0.7474, 0.9218, 0.3008], ["O", 0.7713, 0.6318, 0.5788], ["O", 0.4316, 0.0278, 0.7972], ["Al", 0.5191, 0.7168, 0.771], ["Al", 0.2611, 0.2685, 0.7697], ["O", 0.8666, 0.0192, 0.1165], ["Al", 0.0331, 0.1679, 0.372], ["Al", 0.1428, 0.8255, 0.0138], ["O", 0.6664, 0.8677, 0.0821], ["O", 0.6766, 0.3487, 0.5518], ["O", 0.5017, 0.3862, 0.2082], ["O", 0.8156, 0.2417, 0.9852], ["Al", 0.4825, 0.7947, 0.3031], ["O", 0.9896, 0.3131, 0.3399], ["O", 0.5628, 0.6205, 0.0379], ["Al", 0.3678, 0.4251, 0.2817], ["Al", 0.016, 0.4537, 0.4259], ["O", 0.4376, 0.8338, 0.1547], ["O", 0.3841, 0.1249, 0.1941], ["O", 0.5519, 0.2056, 0.9954], ["O", 0.371, 0.6447, 0.7793], ["Al", 0.4139, 0.1503, 0.9257], ["Al", 0.0044, 0.7187, 0.3463], ["O", 0.2593, 0.806, 0.6149], ["O", 0.2463, 0.5651, 0.51], ["O", 0.9068, 0.6048, 0.8878], ["O", 0.1401, 0.9665, 0.4651], ["O", 0.2141, 0.4995, 0.9263], ["Al", 0.6809, 0.9471, 0.4434], ["O", 0.0336, 0.1096, 0.9475], ["O", 0.6471, 0.6244, 0.8032], ["Al", 0.8014, 0.6105, 0.7575], ["O", 0.8525, 0.4631, 0.7291], ["Al", 0.7715, 0.5873, 0.432], ["O", 0.1019, 0.6882, 0.7597], ["O", 0.6072, 0.7131, 0.2467], ["Al", 0.8061, 0.8993, 0.0203], ["O", 0.3788, 0.9999, 0.5495], ["O", 0.5325, 0.9022, 0.412], ["O", 0.6348, 0.5295, 0.3878], ["Al", 0.5224, 0.3355, 0.7185], ["O", 0.3955, 0.7305, 0.4156], ["Al", 0.8891, 0.9803, 0.2652], ["O", 0.8114, 0.9917, 0.8973], ["O", 0.5097, 0.7979, 0.6464], ["Al", 0.1011, 0.2404, 0.9349], ["O", 0.5118, 0.2154, 0.5992], ["Al", 0.2604, 0.1883, 0.2647], ["O", 0.1034, 0.6828, 0.0693], ["O", 0.0261, 0.3595, 0.004], ["O", 0.1975, 0.9095, 0.1333], ["O", 0.073, 0.1718, 0.528], ["O", 0.2854, 0.4167, 0.7109], ["O", 0.0524, 0.4196, 0.5724], ["O", 0.0972, 0.2933, 0.7763], ["Al", 0.3895, 0.914, 0.89], ["Al", 0.3424, 0.4674, 0.569], ["Al", 0.6738, 0.2825, 0.9349], ["Al", 0.8597, 0.759, 0.5803], ["O", 0.2973, 0.1618, 0.4157], ["Al", 0.0295, 0.2815, 0.633], ["O", 0.4838, 0.4464, 0.863], ["O", 0.996, 0.7365, 0.5072], ["Al", 0.8296, 0.3383, 0.327], ["O", 0.0026, 0.8345, 0.9401], ["O", 0.8348, 0.6903, 0.3294], ["O", 0.7028, 0.4339, 0.9857], ["Al", 0.3403, 0.5019, 0.8391], ["Al", 0.9958, 0.8088, 0.7879], ["O", 0.1278, 0.1031, 0.268], ["O", 0.5341, 0.1316, 0.3747], ["Al", 0.5462, 0.7765, 0.0549], ["O", 0.4171, 0.4106, 0.433], ["O", 0.6651, 0.3044, 0.7807]]}, "structure_after_r2scan": {"lattice_angstrom": [[11.16, 0.078, 0.011], [0.078, 11.552, -0.153], [0.011, -0.153, 11.142]], "sites_fractional": [["O", 0.025, 0.9087, 0.6682], ["O", 0.2453, 0.337, 0.2372], ["O", 0.9396, 0.5221, 0.0905], ["O", 0.3826, 0.0147, 0.0065], ["O", 0.8569, 0.4672, 0.4285], ["O", 0.8553, 0.7627, 0.7371], ["O", 0.9054, 0.0792, 0.3827], ["Al", 0.3461, 0.9673, 0.1519], ["Y", 0.8928, 0.046, 0.5879], ["O", 0.8836, 0.2352, 0.6535], ["O", 0.3236, 0.9438, 0.3137], ["O", 0.4984, 0.8072, 0.9005], ["O", 0.4948, 0.4665, 0.6302], ["O", 0.9998, 0.8678, 0.285], ["Al", 0.2679, 0.6461, 0.3833], ["O", 0.4207, 0.2421, 0.7928], ["Al", 0.4105, 0.0455, 0.3965], ["Al", 0.2489, 0.7432, 0.7519], ["Y", 0.0542, 0.5092, 0.7796], ["Y", 0.1386, 0.4951, 0.1264], ["O", 0.2585, 0.1582, 0.6651], ["Al", 0.599, 0.5287, 0.9169], ["Al", 0.7764, 0.3452, 0.6746], ["Al", 0.7491, 0.782, 0.2176], ["Al", 0.8826, 0.0957, 0.9755], ["Y", 0.567, 0.2055, 0.2019], ["Al", 0.6278, 0.1996, 0.4836], ["O", 0.2571, 0.219, 0.9281], ["O", 0.7023, 0.2525, 0.3494], ["Al", 0.4164, 0.1145, 0.6683], ["Al", 0.4109, 0.8397, 0.5383], ["Al", 0.1158, 0.8379, 0.5462], ["O", 0.251, 0.8386, 0.8838], ["O", 0.3066, 0.5597, 0.2537], ["Al", 0.88, 0.3806, 0.0634], ["Y", 0.6326, 0.5173, 0.1844], ["Al", 0.9519, 0.6576, 0.0244], ["O", 0.8616, 0.7582, 0.1028], ["O", 0.706, 0.0805, 0.5347], ["O", 0.1656, 0.7631, 0.368], ["Al", 0.2142, 0.0896, 0.5296], ["O", 0.061, 0.5632, 0.3296], ["Al", 0.1594, 0.9123, 0.3019], ["O", 0.7868, 0.3867, 0.1926], ["O", 0.793, 0.8891, 0.5279], ["Al", 0.5663, 0.4401, 0.4902], ["O", 0.7482, 0.9198, 0.2974], ["O", 0.7674, 0.6416, 0.5785], ["O", 0.4308, 0.0314, 0.7966], ["Al", 0.5176, 0.7144, 0.7702], ["Al", 0.2597, 0.2722, 0.7746], ["O", 0.8765, 0.0134, 0.1135], ["Al", 0.0262, 0.1687, 0.3717], ["Al", 0.1413, 0.8223, 0.0132], ["O", 0.6797, 0.8545, 0.0728], ["O", 0.678, 0.3466, 0.5503], ["O", 0.5002, 0.3838, 0.2051], ["O", 0.8132, 0.2397, 0.9934], ["Al", 0.4874, 0.7957, 0.3026], ["O", 0.9826, 0.3123, 0.3481], ["O", 0.5575, 0.6226, 0.0344], ["Al", 0.3667, 0.4227, 0.2823], ["Al", 0.0154, 0.454, 0.427], ["O", 0.4459, 0.8397, 0.1542], ["O", 0.382, 0.1223, 0.1987], ["O", 0.5512, 0.2042, 0.9957], ["O", 0.3684, 0.6432, 0.7797], ["Al", 0.4124, 0.1481, 0.926], ["Al", 0.0038, 0.7165, 0.3472], ["O", 0.2609, 0.8103, 0.6124], ["O", 0.2516, 0.5685, 0.5139], ["O", 0.9108, 0.6097, 0.8784], ["O", 0.1396, 0.9664, 0.4657], ["O", 0.2068, 0.4953, 0.9227], ["Al", 0.6811, 0.9549, 0.4412], ["O", 0.0244, 0.1091, 0.9229], ["O", 0.6448, 0.6219, 0.8021], ["Al", 0.8, 0.6161, 0.7514], ["O", 0.8501, 0.4694, 0.7205], ["Al", 0.7686, 0.5921, 0.4306], ["O", 0.1025, 0.6949, 0.7557], ["O", 0.6117, 0.7119, 0.2463], ["Al", 0.8252, 0.89, 0.0129], ["O", 0.3781, 0.003, 0.5501], ["O", 0.5347, 0.8979, 0.4184], ["O", 0.6327, 0.5285, 0.3882], ["Al", 0.5193, 0.3367, 0.7208], ["O", 0.3977, 0.7324, 0.4123], ["Al", 0.8913, 0.9774, 0.2647], ["O", 0.8062, 0.9881, 0.8959], ["O", 0.5061, 0.7961, 0.6488], ["Al", 0.0985, 0.2334, 0.9387], ["O", 0.5089, 0.2177, 0.5972], ["Al", 0.2556, 0.1897, 0.2668], ["O", 0.1069, 0.6812, 0.0621], ["O", 0.0344, 0.3332, 0.0408], ["O", 0.1975, 0.9055, 0.1344], ["O", 0.0715, 0.1714, 0.5284], ["O", 0.2851, 0.415, 0.7095], ["O", 0.0564, 0.4176, 0.575], ["O", 0.0948, 0.3005, 0.7827], ["Al", 0.3899, 0.9176, 0.8858], ["Al", 0.3435, 0.466, 0.5692], ["Al", 0.6718, 0.2843, 0.9381], ["Al", 0.8543, 0.7671, 0.5805], ["O", 0.297, 0.1612, 0.4178], ["Al", 0.0311, 0.2819, 0.635], ["O", 0.48, 0.4465, 0.8627], ["O", 0.9943, 0.74, 0.5097], ["Al", 0.8226, 0.3443, 0.3358], ["O", 0.9979, 0.8423, 0.9422], ["O", 0.8357, 0.6901, 0.3302], ["O", 0.6951, 0.4322, 0.9895], ["Al", 0.3369, 0.5049, 0.8386], ["Al", 0.9938, 0.8138, 0.7873], ["O", 0.1242, 0.107, 0.2663], ["O", 0.5428, 0.1166, 0.3724], ["Al", 0.5507, 0.7769, 0.0491], ["O", 0.4179, 0.4063, 0.4331], ["O", 0.6651, 0.3074, 0.782]]}, "run_times": ["r²SCAN and HSE06 on the channel's crystal in our DFT code (8 atoms): 40 s on 16 vCPUs (AMD EPYC).", "melt and quench of the insulator on the channel with PET-MAD, 10 runs (244 atoms): 1,298 to 1,813 s each on 16 vCPUs (AMD EPYC).", "r²SCAN relaxation of the stack in our DFT code, 10 runs (244 atoms): 127 to 325 s each on 16 vCPUs (AMD EPYC, Intel Xeon).", "melt, quench and vibrations of the glass with PET-MAD, on its energy's gradient, 6 runs (120 atoms): 4,502 to 6,477 s each on 4 vCPUs (AMD EPYC).", "r²SCAN relaxation of the glass in our DFT code, 6 runs (120 atoms): 83 to 500 s each on 16 vCPUs (AMD EPYC, Intel Xeon).", "levels of the glass in our DFT code, once with HSE06 and twice with dielectric-dependent PBE0, 6 runs (120 atoms): 126 to 377 s each on 16 vCPUs (AMD EPYC, Intel Xeon)."]}